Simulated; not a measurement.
{"material": "amorphous Hf₂Si₂O₅N₂", "defect": "interstitial K", "method": "These results are calculated by density functional theory, in the hybrid HSE06 unless a key names another functional. The film is modelled by 6 periodic cells, with no surface, which were chosen from 12 for a low energy, a wide gap and few dangling bonds. First the learned potential PET-MAD-S 1.6 quenched them from the melt at about 70 K/ps, with springs to keep hot anions from pairing. r²SCAN then aged each by keeping whichever of over 100 local disturbances lowered it, and r²SCAN+rVV10 relaxed it to zero stress. Plain r²SCAN then relaxed its atoms once more. Each site is a random hollow of a cell. The film only relaxes about the defect, and isn't melted or annealed with it, so an impurity that was there during growth may be bonded otherwise. The search can move the defect by a bond or more, and to another place at each charge. Our plane-wave PAW DFT code relaxed each charge at fixed volume and spin, first in r²SCAN (500 eV) from distorted starts and from the neighbouring charges' structures, and then in HSE06 (450 eV) from the best of those, at Γ. Spin–orbit coupling and zero-point motion are left out. Charged cells have Kumagai and Oba's correction, and vertical levels that of Gake et al., both in our own code, with the film's dielectric constants from perturbation theory in r²SCAN, at Γ in one to three of its cells.", "known_error": "In our tests, mostly on vacancies, H and main-group guests in oxides and nitrides, a site's thermodynamic level in HSE06 moved by 0.05 eV in VASP at the same structures (root mean square), by 0.2 in a cell four times as large, and by 0.2 with 60% more starts, which moved a mean of six sites by 0.1. Most hardly moved, and a few by 1 eV or more. Those starts moved HSE06's vertical levels by 0.4 eV, and formation energies in both HSE06 and r²SCAN by 0.2, apart from two sites in Si₃N₄. Where we compared them, HSE06's gaps of such cells lay from about 1.5 eV under measured ones (SiO₂ and AlN) to about 1 over (Nb₂O₅), so whether a level near an edge is in a real film's gap isn't settled.", "check_against_measurements": "We found no measured level of an identified defect in an amorphous nitride. In HSE06, eleven vertical levels in amorphous oxides were 0.9 eV from measured absorption, photoemission and detrapping energies (root mean square), which misses our bar of 0.6, though an absorption also has the attraction that these leave out. The error in a change was 1.2 eV, against 2.1 for predicting none. HSE06's thermodynamic levels in two silicate glasses failed against redox potentials in melts: under 80% of pairs were in order, and changes were worse than predicting none. A melt compensates each charge and these cells don't, and the errors follow the defect's charge, by about 1 eV for each unit.", "definitions": "A level is the Fermi level at which two relaxed charges are equal in energy, whatever barrier lies between them. A vertical level keeps the atoms of its first charge, and has no attraction between electron and hole. Each method's edges are its own highest filled and lowest empty levels of the same cell with nothing added. They can be tail states, and they and the film's own traps can lie on the miscoordinated atoms that a fast quench leaves. U is the level at which a charge gains an electron less that at which it loses one. It is given only at sites where every carrier is on or beside the defect, and the spin on the K changes in both steps with no bond between anions made or broken, so its mean needn't be the difference of the mean levels. A carrier counts as spread if under about half of it lies in a sphere of 15 atoms' volume. So small a cell can't hold a shallow, hydrogen-like state. A state with no unpaired electron is spin-restricted. Each method has its own state of each charge, which is the lowest that it found, except that one with a spread carrier has to be 0.7 eV lower to count, and one with a carrier trapped elsewhere 0.5 eV. Charges that weren't tried can be lower, as the film itself can trap further carriers. A bond is any contact within 0.45 Å of the covalent radii's sum that no third atom bridges at over 80°. Formation energies have the Fermi level at the method's own valence edge, and exchange atoms with bcc K. They leave out what the glass itself gained, where undoing the defect shows a gain. If the K held all the change, its formal valence would be the charge. An atom's spin or share is that in its Voronoi cell.", "charges_tried": ["+1", "0"], "site": "2 of 6", "place_angstrom": [5.59, 5.0, 6.82], "the_host_cells_atoms_by_number_of_bonds_in_r2scan": {"Hf": {"5": 5, "6": 8, "7": 7}, "N": {"3": 13, "4": 7}, "O": {"2": 19, "3": 27, "4": 4}, "Si": {"4": 20}}, "structure_before_relaxing_made_from_the_r2scan_host": {"lattice_angstrom": [[11.455, 0.449, -0.121], [0.453, 11.034, -0.232], [-0.119, -0.224, 11.105]], "positions_angstrom": {"Hf1": [3.42, 9.98, 8.93], "Hf2": [8.61, 2.33, 2.65], "Hf3": [7.91, 3.06, 6.14], "Hf4": [0.25, 1.92, 4.17], "Hf5": [-0.2, 7.0, 1.95], "Hf6": [10.84, 3.93, 0.81], "Hf7": [9.55, 0.52, 7.88], "Hf8": [0.76, 9.98, 2.59], "Hf9": [3.11, 8.39, 0.63], "Hf10": [9.37, 10.28, 3.95], "Hf11": [5.69, 11.09, 10.83], "Hf12": [2.98, 0.39, 5.94], "Hf13": [1.41, 6.32, 4.52], "Hf14": [5.5, 1.24, 3.21], "Hf15": [6.29, 0.53, 7.94], "Hf16": [3.27, 5.1, 10.76], "Hf17": [2.29, 0.94, 0.86], "Hf18": [9.76, 4.88, 4.41], "Hf19": [0.36, 7.86, 10.0], "Hf20": [6.05, 4.34, 3.21], "N21": [8.46, 10.96, 8.68], "N22": [3.08, 7.4, 5.21], "N23": [2.16, 9.98, 4.39], "N24": [2.19, 0.65, 9.81], "N25": [6.29, 5.25, 1.44], "N26": [8.78, 5.88, 8.66], "N27": [7.44, 10.06, -0.13], "N28": [10.71, 1.06, 9.57], "N29": [4.09, 0.1, 4.29], "N30": [2.78, 10.25, 1.85], "N31": [2.93, 9.82, 6.92], "N32": [2.13, 4.4, 4.07], "N33": [8.01, 3.86, 4.06], "N34": [10.63, 3.36, 5.56], "N35": [4.58, 7.02, 0.16], "N36": [9.26, 3.08, 7.87], "N37": [-0.98, 0.41, 3.71], "N38": [7.49, 3.8, 10.07], "N39": [7.73, 6.61, -0.03], "N40": [6.3, 3.1, 7.65], "O41": [0.54, 2.04, 8.01], "O42": [11.2, 4.92, 7.79], "O43": [0.82, 2.33, 11.0], "O44": [6.53, 8.11, 1.75], "O45": [3.91, 3.89, 6.26], "O46": [6.66, 2.59, 2.12], "O47": [4.42, 1.39, 6.95], "O48": [11.1, 9.52, 8.19], "O49": [9.49, 1.88, 0.83], "O50": [5.96, 2.63, 5.14], "O51": [1.79, 2.24, 2.57], "O52": [4.78, 4.09, 9.86], "O53": [4.21, 9.72, 10.9], "O54": [8.69, 5.34, 6.08], "O55": [2.98, 4.32, 1.33], "O56": [10.85, 6.48, 3.82], "O57": [11.58, 5.56, 1.39], "O58": [7.63, 0.85, 3.7], "O59": [8.05, 1.13, 6.52], "O60": [10.55, 3.53, 2.95], "O61": [0.82, 8.05, 5.99], "O62": [8.17, 8.98, 4.8], "O63": [8.71, 8.35, 9.28], "O64": [10.08, 4.25, 10.18], "O65": [1.64, 4.99, 6.46], "O66": [6.53, 10.06, 6.5], "O67": [4.14, 8.42, 3.0], "O68": [2.09, 8.86, 9.95], "O69": [10.26, 7.17, 10.86], "O70": [8.84, 4.33, 1.4], "O71": [5.84, 1.65, 9.82], "O72": [10.96, 9.1, 3.27], "O73": [1.96, 2.2, 5.59], "O74": [1.64, 7.04, 2.75], "O75": [5.02, 5.92, 3.86], "O76": [0.81, 6.73, 8.41], "O77": [0.7, 11.24, 0.86], "O78": [10.0, 7.54, 6.67], "O79": [10.16, 10.33, -0.39], "O80": [4.31, 3.11, 3.25], "O81": [2.22, 4.58, 9.08], "O82": [7.4, 7.52, 6.89], "O83": [6.23, 10.66, 1.88], "O84": [4.2, 1.37, 1.28], "O85": [5.68, 8.14, 5.05], "O86": [5.38, 10.52, 8.83], "O87": [10.32, 10.22, 5.98], "O88": [8.74, 9.53, 2.18], "O89": [1.95, 6.81, -0.15], "O90": [0.68, 8.61, 1.0], "Si91": [4.51, 7.39, 4.28], "Si92": [2.3, 8.82, 5.71], "Si93": [6.16, 6.86, 0.78], "Si94": [6.97, 8.68, 5.82], "Si95": [10.39, 0.79, 0.0], "Si96": [8.6, 9.83, 9.92], "Si97": [8.82, 6.91, 10.03], "Si98": [7.32, 9.5, 1.47], "Si99": [8.88, 4.2, 9.13], "Si100": [0.72, 1.46, 9.56], "Si101": [10.81, 3.46, 7.26], "Si102": [5.08, 2.83, 6.51], "Si103": [8.71, 6.62, 7.13], "Si104": [3.57, 9.97, 3.29], "Si105": [2.44, 3.81, 5.62], "Si106": [7.65, 4.93, 0.45], "Si107": [1.17, 5.21, 8.08], "Si108": [10.91, 8.87, 6.72], "Si109": [6.04, 3.24, 9.4], "Si110": [2.82, 3.57, 2.73], "K111": [5.59, 5.0, 6.82]}}, "gap_in_hse06_ev": 4.17, "gap_in_r2scan_ev": 3.25, "levels": [{"charges": "+1/0", "above_valence_edge_in_hse06_ev": 3.23, "below_conduction_edge_in_hse06_ev": 0.94, "above_valence_edge_in_r2scan_ev": 2.58, "notes_on_hse06": ["Here a carrier lies mainly on the film's atoms beyond the defect's first neighbours at charge 0, in a trap that the film has anyway or that the defect made."]}], "states_in_hse06": [{"charge": "+1", "unpaired_electrons": 0, "lowest_of_the_charges_tried_at_fermi_levels": "below 3.23 eV", "formation_energy_in_r2scan_ev": -3.95, "correction_included_in_hse06_ev": 0.38, "bonds_of_the_added_K": "O at 2.80, O at 2.94, O at 2.96, O at 3.13 Å", "unpaired_electrons_tried_in_either_method": [0], "starts": {"HSE06": 1, "r²SCAN": 7}, "largest_force_ev_per_angstrom": 0.014, "relaxed_positions_of_atoms_that_moved_over_0.15_angstrom": {"O52": [4.8, 4.21, 9.76], "O85": [5.67, 8.05, 5.17], "K111": [5.0, 6.27, 7.67]}}, {"charge": "0", "unpaired_electrons": 1, "carriers": "some trapped elsewhere in the film", "lowest_of_the_charges_tried_at_fermi_levels": "above 3.23 eV", "formation_energy_in_r2scan_ev": -1.37, "bonds_of_the_added_K": "O at 2.80, O at 2.88, O at 2.95, O at 3.13, N at 3.16 Å", "atoms_with_most_spin": [{"atom": "Hf4", "spin": 0.3, "from_the_added_atom_angstrom": 7.3, "bonds": "O at 2.02, N at 2.06, N at 2.10, O at 2.24, O at 2.26 Å"}, {"atom": "Hf12", "spin": 0.28, "from_the_added_atom_angstrom": 5.8, "bonds": "N at 2.02, O at 2.11, N at 2.12, O at 2.14, N at 2.29 Å"}, {"atom": "N23", "spin": 0.1, "from_the_added_atom_angstrom": 5.5, "bonds": "Si at 1.72, Si at 1.75, Hf at 2.22, Hf at 2.29 Å"}], "unpaired_electrons_tried_in_either_method": [1], "starts": {"HSE06": 2, "r²SCAN": 13}, "largest_force_ev_per_angstrom": 0.019, "relaxed_positions_of_atoms_that_moved_over_0.15_angstrom": {"Hf12": [2.78, 0.4, 5.79], "N22": [3.15, 7.29, 5.31], "N23": [2.24, 9.76, 4.35], "O52": [4.79, 4.19, 9.74], "O73": [1.96, 2.34, 5.66], "K111": [5.0, 6.27, 7.65]}}]}